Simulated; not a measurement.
{"material": "amorphous Ba₀.₆La₀.₄O₁.₂ on InGaAs₂", "family": "amorphous insulators on silicon, germanium and other cubic channels", "design": {"channel": "InGaAs2", "host": "Ba", "guest": "La", "share": 0.4, "nitrogen": 0}, "what": "one periodic stack of amorphous Ba₀.₆La₀.₄O₁.₂ and InGaAs₂(001), with two interfaces", "formula": "Ba33Ga24In24La22As40O78", "method": "A stack is periodic, with two abrupt interfaces on InGaAs₂(001), and has no native oxide, interlayer, hydrogen or fixed charge. Both of the channel's faces end in Ga and In. The insulator has just enough extra anions to take the electrons of the faces' cut bonds. The channel is an unstrained, ordered cell of eight atoms, and not a random alloy. The insulator was melted and quenched between the faces by the learned potential PET-MAD, with every mass set to 25 u, under restraints that keep the channel whole, its back bonds free of anions, the anions apart and the film unpolarised. Then r²SCAN relaxed it for up to about eight steps at one k-point, with the channel's inner planes held, and lined up the two sides by the potentials at their atoms. The insulator's edges are medians over 6 cells of the glass alone, which PET-MAD quenched and r²SCAN relaxed. They are from PBE0 with 1/ε∞ of exact exchange, in one snapshot of PET-MAD's zero-point and 300 K vibrations. The channel's edges are HSE06's at r²SCAN's lattice, with the valence edge raised as spin–orbit coupling raises r²SCAN's. The code is our DFT code, but for the channel's lattice and spin–orbit shift and the glass's ε∞, which are VASP's.", "check_against_measurements": {"summary": "This method failed its check, against internal photoemission from one group on 12 channels and photoemission from seven groups on silicon. Between channels, a change in the insulator's conduction edge over the channel's valence edge was 0.68 eV off (root mean square), where 0.5 was allowed and predicting no change gives 0.70. A change of insulator was 0.69 eV off for electrons, against 0.64, and 0.87 for holes, against 0.92. Without silica, both were about twice as far off as predicting no change. Against internal photoemission, the conduction edges of insulators other than silica lay 0.5 eV too low on silicon, on average, and 0.5 eV too high on germanium. Barriers for holes were 0.7 eV too high on average, and Al₂O₃'s and HfO₂'s on silicon 0.9 to 2.3 eV too high. Nine of the alloy channels weren't compared, SiGe among them. The channel's gap, which the barrier for electrons subtracts, is unchecked, as are the density, the permittivity and the bonds.", "properties": {}}, "caveats": ["The potential feels no long-range field, and it sets where the ions near the interface end up, and so the interface's dipole. Melting eight pairs again in r²SCAN moved their mean barriers by up to 0.7 eV, and the standard errors leave that out.", "A stack has a gap if r²SCAN gives it over 0.3 eV at its one k-point. The others are averaged in, and the mean is unsound if they are the majority.", "By our own rule, a cell is partly crystallised if its cations' strongest Bragg peak is over half a perfect crystal's. Glassy ones have 0.15 to 0.4 of it, and some lie between.", "The hybrid's gaps of these glasses can miss those of real films by about 2 eV either way. Silica's is 9.9 eV against a measured 8.9 (Afanas'ev and Stesmans, 2000)."], "this_stack": {"electron_barrier_ev": 1.598, "hole_barrier_ev": 1.995, "r2scan_gap_at_one_k_point_ev": 1.543}, "mean_of_all_stacks": {"electron_barrier_ev": 1.946, "hole_barrier_ev": 1.646, "percent_with_a_gap": 100.0}, "partly_crystallised": false, "strongest_bragg_peak_of_the_cations": 0.272, "mean_atom_of_the_channel_faces": {"bonds_to_insulator_anions": 2.188, "bonds_to_insulator_cations": 0.0, "bonds_along_the_face": 0.0, "share_with_under_four_bonds": 0.0}, "largest_force_left_ev_angstrom": 0.09, "quench_ps": 13.8, "structure_from_learned_potential": {"lattice_angstrom": [[11.782, 0.0, 0.0], [0.0, 11.782, 0.0], [0.0, 0.0, 41.296]], "sites_fractional": [["Ga", 0.0101, 0.0151, 0.3518], ["In", 0.2153, 0.2282, 0.35], ["Ga", 0.9672, 0.473, 0.3601], ["In", 0.2865, 0.8138, 0.3731], ["Ga", 0.5063, 0.9943, 0.3476], ["In", 0.7515, 0.2412, 0.3615], ["Ga", 0.511, 0.512, 0.3559], ["In", 0.7345, 0.7202, 0.3579], ["As", 0.1047, 0.3828, 0.3205], ["As", 0.3798, 0.1264, 0.318], ["As", 0.1244, 0.8659, 0.325], ["As", 0.3777, 0.6399, 0.326], ["As", 0.6146, 0.3672, 0.3232], ["As", 0.883, 0.1331, 0.3198], ["As", 0.6203, 0.8576, 0.319], ["As", 0.887, 0.6205, 0.3226], ["Ga", 0.9979, 0.2519, 0.284], ["In", 0.2445, 0.9932, 0.2849], ["Ga", 0.0032, 0.7486, 0.2863], ["In", 0.256, 0.5082, 0.2868], ["Ga", 0.5005, 0.2515, 0.2848], ["In", 0.7496, 0.9989, 0.2859], ["Ga", 0.4942, 0.7408, 0.285], ["In", 0.7473, 0.4968, 0.2864], ["As", 0.1151, 0.125, 0.2496], ["As", 0.385, 0.375, 0.2496], ["As", 0.1151, 0.625, 0.2496], ["As", 0.385, 0.875, 0.2496], ["As", 0.6151, 0.125, 0.2496], ["As", 0.885, 0.375, 0.2496], ["As", 0.6151, 0.625, 0.2496], ["As", 0.885, 0.875, 0.2496], ["Ga", 0.0, 0.0, 0.214], ["In", 0.25, 0.25, 0.214], ["Ga", 0.0, 0.5, 0.214], ["In", 0.25, 0.75, 0.214], ["Ga", 0.5, 0.0, 0.214], ["In", 0.75, 0.25, 0.214], ["Ga", 0.5, 0.5, 0.214], ["In", 0.75, 0.75, 0.214], ["As", 0.1151, 0.375, 0.1783], ["As", 0.385, 0.125, 0.1783], ["As", 0.1151, 0.875, 0.1783], ["As", 0.385, 0.625, 0.1783], ["As", 0.6151, 0.375, 0.1783], ["As", 0.885, 0.125, 0.1783], ["As", 0.6151, 0.875, 0.1783], ["As", 0.885, 0.625, 0.1783], ["Ga", 0.0, 0.25, 0.1426], ["In", 0.25, 0.0, 0.1426], ["Ga", 0.0, 0.75, 0.1426], ["In", 0.25, 0.5, 0.1426], ["Ga", 0.5, 0.25, 0.1426], ["In", 0.75, 0.0, 0.1426], ["Ga", 0.5, 0.75, 0.1426], ["In", 0.75, 0.5, 0.1426], ["As", 0.1151, 0.125, 0.107], ["As", 0.385, 0.375, 0.107], ["As", 0.1151, 0.625, 0.107], ["As", 0.385, 0.875, 0.107], ["As", 0.6151, 0.125, 0.107], ["As", 0.885, 0.375, 0.107], ["As", 0.6151, 0.625, 0.107], ["As", 0.885, 0.875, 0.107], ["Ga", 0.0066, 0.9931, 0.0704], ["In", 0.2496, 0.2508, 0.0691], ["Ga", 0.997, 0.5048, 0.0714], ["In", 0.2458, 0.7545, 0.0703], ["Ga", 0.4955, 0.006, 0.0714], ["In", 0.7538, 0.2466, 0.0712], ["Ga", 0.5009, 0.4953, 0.0733], ["In", 0.7483, 0.7528, 0.0705], ["As", 0.112, 0.3864, 0.0346], ["As", 0.3829, 0.1209, 0.0309], ["As", 0.1284, 0.887, 0.0316], ["As", 0.3812, 0.6117, 0.0378], ["As", 0.6176, 0.3779, 0.0368], ["As", 0.8876, 0.1176, 0.0343], ["As", 0.6141, 0.8868, 0.0356], ["As", 0.8881, 0.6364, 0.0331], ["Ga", 0.982, 0.2674, 0.0025], ["In", 0.2988, 0.9683, 0.9874], ["Ga", 0.0208, 0.754, 0.9968], ["In", 0.2174, 0.541, 0.9977], ["Ga", 0.5253, 0.2343, 0.0007], ["In", 0.7313, 0.0243, 0.9972], ["Ga", 0.4826, 0.7602, 0.0081], ["In", 0.7674, 0.4888, 0.0018], ["O", 0.6081, 0.3093, 0.8907], ["Ba", 0.3739, 0.7587, 0.6681], ["O", 0.6926, 0.493, 0.9546], ["O", 0.5704, 0.4169, 0.5796], ["O", 0.4604, 0.4513, 0.3954], ["O", 0.8627, 0.3116, 0.9014], ["O", 0.692, 0.7465, 0.7278], ["Ba", 0.6243, 0.5192, 0.513], ["Ba", 0.4163, 0.9518, 0.573], ["O", 0.0907, 0.6344, 0.9748], ["Ba", 0.4458, 0.7414, 0.7639], ["Ba", 0.791, 0.2652, 0.7074], ["La", 0.7227, 0.3067, 0.9385], ["O", 0.8528, 0.0212, 0.4613], ["O", 0.5824, 0.8763, 0.7899], ["Ba", 0.1446, 0.2906, 0.7106], ["Ba", 0.4927, 0.082, 0.7836], ["La", 0.4141, 0.2587, 0.8598], ["O", 0.0686, 0.5407, 0.8886], ["O", 0.4139, 0.1204, 0.8971], ["Ba", 0.3959, 0.384, 0.4604], ["O", 0.4349, 0.128, 0.4461], ["Ba", 0.6233, 0.9328, 0.707], ["O", 0.0169, 0.7343, 0.4611], ["O", 0.9862, 0.217, 0.7473], ["La", 0.1705, 0.1541, 0.7934], ["Ba", 0.6663, 0.1527, 0.4771], ["La", 0.9058, 0.9641, 0.8597], ["O", 0.0594, 0.2223, 0.9658], ["O", 0.2172, 0.1003, 0.6808], ["La", 0.757, 0.7575, 0.7788], ["O", 0.2283, 0.6657, 0.7841], ["O", 0.4191, 0.9047, 0.7221], ["La", 0.6384, 0.4438, 0.7927], ["O", 0.0941, 0.9757, 0.7682], ["O", 0.9951, 0.4831, 0.7147], ["Ba", 0.0475, 0.28, 0.8671], ["O", 0.1958, 0.7688, 0.7061], ["Ba", 0.7137, 0.9728, 0.4085], ["O", 0.8684, 0.356, 0.9826], ["O", 0.4416, 0.9818, 0.9551], ["O", 0.2836, 0.8891, 0.4979], ["Ba", 0.7967, 0.5659, 0.7011], ["Ba", 0.0238, 0.4367, 0.9417], ["O", 0.7373, 0.4187, 0.7467], ["La", 0.5661, 0.4255, 0.6342], ["Ba", 0.9966, 0.525, 0.4565], ["O", 0.2742, 0.4748, 0.9537], ["La", 0.2318, 0.9727, 0.7211], ["O", 0.3132, 0.6735, 0.4026], ["Ba", 0.0598, 0.9485, 0.4843], ["O", 0.5734, 0.3311, 0.4947], ["O", 0.4171, 0.9336, 0.3805], ["La", 0.2446, 0.4898, 0.394], ["O", 0.2723, 0.7428, 0.8986], ["O", 0.3448, 0.7973, 0.9885], ["O", 0.8344, 0.7756, 0.881], ["O", 0.7834, 0.5567, 0.4703], ["La", 0.4457, 0.9731, 0.4824], ["Ba", 0.6384, 0.8459, 0.8511], ["O", 0.1968, 0.8807, 0.4144], ["O", 0.7225, 0.4121, 0.6665], ["Ba", 0.7889, 0.7771, 0.4686], ["O", 0.0446, 0.5433, 0.3932], ["O", 0.4719, 0.2782, 0.6631], ["O", 0.4717, 0.5141, 0.77], ["O", 0.5256, 0.0558, 0.5265], ["Ba", 0.7077, 0.458, 0.4202], ["O", 0.2714, 0.2785, 0.3958], ["O", 0.4384, 0.9341, 0.6362], ["O", 0.9239, 0.1413, 0.8248], ["Ba", 0.9528, 0.1583, 0.4206], ["La", 0.3752, 0.1184, 0.6466], ["O", 0.5721, 0.8591, 0.9074], ["La", 0.4175, 0.7845, 0.9335], ["O", 0.4592, 0.5805, 0.9158], ["Ba", 0.4901, 0.2296, 0.3925], ["O", 0.1175, 0.105, 0.3731], ["Ba", 0.0041, 0.7756, 0.3988], ["O", 0.4814, 0.313, 0.9643], ["Ba", 0.4753, 0.2605, 0.5515], ["Ba", 0.5915, 0.5215, 0.8733], ["O", 0.5911, 0.8742, 0.4579], ["Ba", 0.9516, 0.4105, 0.7767], ["Ba", 0.7501, 0.7762, 0.9418], ["O", 0.7137, 0.0451, 0.8682], ["La", 0.2958, 0.4832, 0.7946], ["La", 0.9993, 0.0348, 0.9504], ["O", 0.1491, 0.3476, 0.8062], ["O", 0.2117, 0.4948, 0.4474], ["La", 0.4865, 0.5081, 0.9657], ["O", 0.3973, 0.4718, 0.8478], ["O", 0.6281, 0.5935, 0.3745], ["O", 0.9537, 0.6584, 0.7794], ["O", 0.8679, 0.3759, 0.3801], ["Ba", 0.2874, 0.2276, 0.9451], ["O", 0.7773, 0.9977, 0.9494], ["O", 0.248, 0.465, 0.736], ["La", 0.0764, 0.8064, 0.7979], ["O", 0.2487, 0.3247, 0.891], ["La", 0.5757, 0.0509, 0.922], ["O", 0.1912, 0.994, 0.9478], ["O", 0.474, 0.5695, 0.666], ["O", 0.6829, 0.632, 0.8177], ["O", 0.3178, 0.1173, 0.8279], ["La", 0.1222, 0.6174, 0.7326], ["Ba", 0.2429, 0.9804, 0.8821], ["O", 0.5773, 0.261, 0.8166], ["O", 0.7365, 0.0772, 0.7384], ["La", 0.2759, 0.5285, 0.8929], ["La", 0.257, 0.0698, 0.4177], ["O", 0.958, 0.8328, 0.9629], ["O", 0.0292, 0.0545, 0.8959], ["O", 0.6176, 0.0898, 0.3635], ["O", 0.7135, 0.2305, 0.4128], ["O", 0.0774, 0.8566, 0.8496], ["O", 0.4802, 0.575, 0.4709], ["O", 0.6404, 0.1609, 0.9784], ["O", 0.8053, 0.4079, 0.8265], ["O", 0.9202, 0.9744, 0.3858], ["La", 0.7445, 0.2358, 0.852], ["Ba", 0.2494, 0.7119, 0.4622], ["La", 0.8948, 0.0648, 0.7721], ["Ba", 0.4507, 0.4322, 0.711], ["O", 0.5571, 0.7, 0.9727], ["Ba", 0.5209, 0.6992, 0.4231], ["Ba", 0.8982, 0.5982, 0.8472], ["O", 0.773, 0.7573, 0.406], ["O", 0.1253, 0.1073, 0.4528], ["Ba", 0.0654, 0.7489, 0.9106], ["O", 0.3696, 0.1346, 0.5921], ["O", 0.8772, 0.8919, 0.8034], ["O", 0.2895, 0.1403, 0.7526]]}, "structure_after_r2scan": {"lattice_angstrom": [[11.782, 0.0, 0.0], [0.0, 11.782, 0.0], [0.0, 0.0, 41.296]], "sites_fractional": [["Ga", 0.0094, 0.0185, 0.352], ["In", 0.2138, 0.234, 0.3501], ["Ga", 0.9668, 0.476, 0.3593], ["In", 0.2838, 0.8223, 0.3764], ["Ga", 0.5027, 0.0001, 0.3472], ["In", 0.7506, 0.2413, 0.3605], ["Ga", 0.5092, 0.5157, 0.3558], ["In", 0.7335, 0.7235, 0.3578], ["As", 0.1032, 0.3855, 0.3196], ["As", 0.3769, 0.1312, 0.3176], ["As", 0.1244, 0.8668, 0.3261], ["As", 0.3758, 0.643, 0.3262], ["As", 0.6133, 0.3693, 0.3229], ["As", 0.8832, 0.1342, 0.3192], ["As", 0.6169, 0.8603, 0.3192], ["As", 0.8859, 0.6241, 0.3223], ["Ga", 0.9985, 0.2524, 0.2838], ["In", 0.2442, 0.9929, 0.2855], ["Ga", 0.0041, 0.75, 0.2867], ["In", 0.2571, 0.5095, 0.287], ["Ga", 0.501, 0.2525, 0.2846], ["In", 0.7493, 0.9988, 0.2861], ["Ga", 0.4939, 0.741, 0.2852], ["In", 0.7475, 0.498, 0.2866], ["As", 0.1151, 0.125, 0.2496], ["As", 0.385, 0.375, 0.2496], ["As", 0.1151, 0.625, 0.2496], ["As", 0.385, 0.875, 0.2496], ["As", 0.6151, 0.125, 0.2496], ["As", 0.885, 0.375, 0.2496], ["As", 0.6151, 0.625, 0.2496], ["As", 0.885, 0.875, 0.2496], ["Ga", 0.0, 0.0, 0.214], ["In", 0.25, 0.25, 0.214], ["Ga", 0.0, 0.5, 0.214], ["In", 0.25, 0.75, 0.214], ["Ga", 0.5, 0.0, 0.214], ["In", 0.75, 0.25, 0.214], ["Ga", 0.5, 0.5, 0.214], ["In", 0.75, 0.75, 0.214], ["As", 0.1151, 0.375, 0.1783], ["As", 0.385, 0.125, 0.1783], ["As", 0.1151, 0.875, 0.1783], ["As", 0.385, 0.625, 0.1783], ["As", 0.6151, 0.375, 0.1783], ["As", 0.885, 0.125, 0.1783], ["As", 0.6151, 0.875, 0.1783], ["As", 0.885, 0.625, 0.1783], ["Ga", 0.0, 0.25, 0.1426], ["In", 0.25, 0.0, 0.1426], ["Ga", 0.0, 0.75, 0.1426], ["In", 0.25, 0.5, 0.1426], ["Ga", 0.5, 0.25, 0.1426], ["In", 0.75, 0.0, 0.1426], ["Ga", 0.5, 0.75, 0.1426], ["In", 0.75, 0.5, 0.1426], ["As", 0.1151, 0.125, 0.107], ["As", 0.385, 0.375, 0.107], ["As", 0.1151, 0.625, 0.107], ["As", 0.385, 0.875, 0.107], ["As", 0.6151, 0.125, 0.107], ["As", 0.885, 0.375, 0.107], ["As", 0.6151, 0.625, 0.107], ["As", 0.885, 0.875, 0.107], ["Ga", 0.0076, 0.9924, 0.0705], ["In", 0.2511, 0.2494, 0.0692], ["Ga", 0.9977, 0.5044, 0.0711], ["In", 0.2464, 0.754, 0.0706], ["Ga", 0.4965, 0.0051, 0.071], ["In", 0.7544, 0.2459, 0.0714], ["Ga", 0.5022, 0.4942, 0.0733], ["In", 0.7485, 0.7525, 0.0705], ["As", 0.1163, 0.3874, 0.0352], ["As", 0.383, 0.1189, 0.0314], ["As", 0.1305, 0.8872, 0.0322], ["As", 0.382, 0.6114, 0.0389], ["As", 0.6188, 0.3773, 0.0371], ["As", 0.8892, 0.1172, 0.0354], ["As", 0.6157, 0.8862, 0.0355], ["As", 0.8891, 0.6355, 0.0336], ["Ga", 0.986, 0.2665, 0.0041], ["In", 0.3026, 0.9642, 0.9874], ["Ga", 0.0218, 0.7533, 0.9977], ["In", 0.2211, 0.5432, 0.998], ["Ga", 0.5268, 0.2325, 0.0016], ["In", 0.7354, 0.0239, 0.9974], ["Ga", 0.4842, 0.7573, 0.0085], ["In", 0.7695, 0.4872, 0.002], ["O", 0.6135, 0.2982, 0.8928], ["Ba", 0.3708, 0.7646, 0.6668], ["O", 0.6972, 0.49, 0.9546], ["O", 0.5635, 0.4238, 0.578], ["O", 0.4603, 0.4571, 0.3959], ["O", 0.8687, 0.3094, 0.9028], ["O", 0.7242, 0.7442, 0.7281], ["Ba", 0.613, 0.5201, 0.5138], ["Ba", 0.3778, 0.9492, 0.5674], ["O", 0.0922, 0.6342, 0.9758], ["Ba", 0.4454, 0.7382, 0.7641], ["Ba", 0.7977, 0.2682, 0.7097], ["La", 0.73, 0.3014, 0.94], ["O", 0.8472, 0.0184, 0.4609], ["O", 0.5955, 0.8771, 0.7848], ["Ba", 0.1514, 0.2889, 0.7114], ["Ba", 0.5032, 0.0909, 0.784], ["La", 0.4207, 0.2572, 0.861], ["O", 0.0737, 0.5397, 0.8895], ["O", 0.4151, 0.1172, 0.8981], ["Ba", 0.3862, 0.3793, 0.462], ["O", 0.4319, 0.1336, 0.4461], ["Ba", 0.6335, 0.9285, 0.7167], ["O", 0.0138, 0.7335, 0.4623], ["O", 0.9975, 0.2144, 0.7492], ["La", 0.183, 0.1531, 0.7933], ["Ba", 0.659, 0.1519, 0.4773], ["La", 0.9116, 0.9619, 0.8606], ["O", 0.0625, 0.2197, 0.9674], ["O", 0.2108, 0.0982, 0.6806], ["La", 0.7712, 0.7479, 0.7802], ["O", 0.2364, 0.6655, 0.7847], ["O", 0.421, 0.8958, 0.72], ["La", 0.644, 0.4449, 0.7944], ["O", 0.1061, 0.9735, 0.7694], ["O", 0.0003, 0.4787, 0.7151], ["Ba", 0.0535, 0.2812, 0.8669], ["O", 0.1963, 0.7696, 0.7072], ["Ba", 0.7095, 0.9745, 0.4078], ["O", 0.8734, 0.3557, 0.9843], ["O", 0.4477, 0.9779, 0.9565], ["O", 0.2803, 0.8906, 0.5033], ["Ba", 0.8002, 0.5619, 0.701], ["Ba", 0.0283, 0.434, 0.9422], ["O", 0.7489, 0.4241, 0.7491], ["La", 0.5563, 0.4309, 0.6338], ["Ba", 0.9891, 0.5277, 0.4557], ["O", 0.2784, 0.4764, 0.9544], ["La", 0.2357, 0.9706, 0.7211], ["O", 0.3116, 0.6801, 0.405], ["Ba", 0.0673, 0.9463, 0.4821], ["O", 0.5637, 0.3304, 0.4958], ["O", 0.4135, 0.943, 0.3808], ["La", 0.2413, 0.4958, 0.3949], ["O", 0.2781, 0.7406, 0.8992], ["O", 0.3463, 0.7928, 0.9888], ["O", 0.8377, 0.7752, 0.8821], ["O", 0.7707, 0.5611, 0.4689], ["La", 0.4372, 0.9715, 0.4806], ["Ba", 0.643, 0.8463, 0.8501], ["O", 0.1962, 0.8906, 0.4183], ["O", 0.7021, 0.4069, 0.6704], ["Ba", 0.7856, 0.7843, 0.469], ["O", 0.0422, 0.5476, 0.3927], ["O", 0.4473, 0.2875, 0.6563], ["O", 0.4784, 0.5143, 0.7695], ["O", 0.5169, 0.0545, 0.5235], ["Ba", 0.7109, 0.4586, 0.4177], ["O", 0.2712, 0.2869, 0.3955], ["O", 0.401, 0.9343, 0.629], ["O", 0.9282, 0.1382, 0.8259], ["Ba", 0.9463, 0.1615, 0.4216], ["La", 0.3531, 0.1202, 0.6414], ["O", 0.5755, 0.8589, 0.9068], ["La", 0.4236, 0.7818, 0.9336], ["O", 0.4647, 0.5786, 0.9164], ["Ba", 0.4904, 0.2353, 0.3924], ["O", 0.1149, 0.1119, 0.3729], ["Ba", 0.0021, 0.7807, 0.4002], ["O", 0.4804, 0.3102, 0.9656], ["Ba", 0.4761, 0.2553, 0.5523], ["Ba", 0.6005, 0.517, 0.8753], ["O", 0.5852, 0.8747, 0.4569], ["Ba", 0.9594, 0.4094, 0.7782], ["Ba", 0.7533, 0.7782, 0.9419], ["O", 0.7177, 0.0424, 0.8681], ["La", 0.3035, 0.4822, 0.7953], ["La", 0.0026, 0.0356, 0.9505], ["O", 0.1591, 0.3458, 0.8075], ["O", 0.2041, 0.4963, 0.4478], ["La", 0.4906, 0.5052, 0.9662], ["O", 0.406, 0.4689, 0.8487], ["O", 0.627, 0.5971, 0.3739], ["O", 0.9644, 0.653, 0.7821], ["O", 0.8684, 0.3768, 0.3787], ["Ba", 0.2906, 0.2243, 0.9458], ["O", 0.7822, 0.0017, 0.9495], ["O", 0.2531, 0.4647, 0.7374], ["La", 0.0855, 0.8037, 0.7997], ["O", 0.2516, 0.3227, 0.892], ["La", 0.5783, 0.05, 0.922], ["O", 0.1949, 0.9902, 0.9479], ["O", 0.468, 0.5721, 0.6663], ["O", 0.6859, 0.6308, 0.8199], ["O", 0.3323, 0.1158, 0.8273], ["La", 0.1267, 0.6146, 0.7332], ["Ba", 0.2458, 0.98, 0.8832], ["O", 0.5837, 0.2638, 0.8182], ["O", 0.7403, 0.0911, 0.7422], ["La", 0.2823, 0.526, 0.8937], ["La", 0.2531, 0.0814, 0.4177], ["O", 0.9594, 0.8332, 0.9642], ["O", 0.0349, 0.0553, 0.8964], ["O", 0.616, 0.0943, 0.3627], ["O", 0.7146, 0.2309, 0.412], ["O", 0.0829, 0.854, 0.8515], ["O", 0.4563, 0.5794, 0.474], ["O", 0.6423, 0.1593, 0.9797], ["O", 0.8116, 0.4069, 0.8281], ["O", 0.9194, 0.9785, 0.3861], ["La", 0.7503, 0.2337, 0.8532], ["Ba", 0.2564, 0.7027, 0.4665], ["La", 0.9037, 0.064, 0.7738], ["Ba", 0.4555, 0.4304, 0.7105], ["O", 0.5609, 0.6979, 0.9736], ["Ba", 0.5214, 0.6927, 0.4247], ["Ba", 0.9035, 0.597, 0.8491], ["O", 0.7733, 0.7602, 0.4057], ["O", 0.1249, 0.1179, 0.4539], ["Ba", 0.0723, 0.7483, 0.9121], ["O", 0.341, 0.1372, 0.5869], ["O", 0.8872, 0.8875, 0.8043], ["O", 0.3007, 0.142, 0.7522]]}, "definitions": "The barrier for holes is the channel's valence edge less the insulator's, and that for electrons is the insulator's conduction edge less the channel's. By our own rule, the glass's valence edge passes over one filled level for every 20 anions, which in oxides usually puts it 0.2 to 0.7 eV under the highest, and with nitrogen can put it further. Its conduction edge passes over up to as many empty levels that are spread over fewer than ten atoms.", "run_times": ["r²SCAN and HSE06 on the channel's crystal in our DFT code (8 atoms): 279 s on 16 vCPUs (AMD EPYC).", "melt, quench and vibrations of the glass with PET-MAD, 6 runs (88 atoms): 822 to 1,468 s each on 4 vCPUs (AMD EPYC, Intel Xeon).", "r²SCAN relaxation of the glass in our DFT code, 6 runs (88 atoms): 167 to 626 s each on 16 vCPUs (AMD EPYC, Intel Xeon).", "levels of the glass in our DFT code, once with HSE06 and twice with dielectric-dependent PBE0, 6 runs (88 atoms): 311 to 459 s each on 16 vCPUs (AMD EPYC, Intel Xeon).", "melt and quench of the insulator on the channel with PET-MAD, 10 runs (221 atoms): 669 to 2,112 s each on 16 vCPUs (AMD EPYC, Intel Xeon).", "r²SCAN relaxation of the stack in our DFT code, 10 runs (221 atoms): 348 to 689 s each on 16 vCPUs (AMD EPYC, Intel Xeon)."]}